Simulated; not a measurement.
{"formula": "Ag3Au", "space_group": "Pm-3m", "property": "Bader charges", "method": {"name": "r²SCAN, with Bader's analysis of the density", "program": "our DFT code", "known_error": "In our tests on over 100 crystals, our DFT code's and VASP's mean charges of an element differed by 0.01 e in the median, and by about 0.3 e at most, in perchlorates, where our DFT code's match a calculation with all the electrons."}, "notes": ["A Bader charge is not an oxidation state: in a salt it's usually smaller, and in an alloy it also counts how the atoms share the space.", "Our own script averages the atoms' charges, and gives any maximum of the density on a bond between two like atoms of a non-metal or metalloid to those atoms.", "Electrons between the atoms, as in an electride, count as an atom's unless the density has a maximum there.", "The values leave out spin–orbit coupling."], "structure": {"cell": {"a": 4.107}, "sites": [["Ag", "3c", 0, 0.5, 0.5], ["Au", "1a", 0, 0, 0]], "relaxed_in": "r²SCAN", "starting_structure": "a calculated one from the Materials Project"}, "values": {"mean_charges_e": {"Ag": 0.12, "Au": -0.36}, "mean_basin_volumes_Å3": {"Ag": 16.5, "Au": 19.9}}, "ground_state": {"method": "r²SCAN", "program": "our DFT code", "energy_above_hull_meV_per_atom": 0, "magnetic_order": "none"}, "run_times": {"this_property": ["Our DFT code, r²SCAN single point with Bader charges (4 atoms, 3,456 k-points): 12 s on 4 vCPUs (AMD EPYC)."]}}